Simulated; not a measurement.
{"formula": "Rb3PuO4", "space_group": "P2/c", "property": "magnetic ground state among collinear orders", "method": {"name": "r²SCAN+U (U = 1 eV on Pu)", "program": "dft", "known_error": "Our tests don't give its error for the magnetic order of a compound of Np or Pu, and it can choose the wrong order, or give one to a crystal that really has none."}, "notes": ["The moments are spins alone, and a site's is that within a sphere whose radius is about 0.4 of its atom's shortest bond.", "A label such as O1 counts that element's sites, in the structure's order.", "The values with spin–orbit coupling rest on a further run, with no atom moved and the spins started along c. All the others leave it out. A small change in an actinide's spin doesn't show that the coupling matters little.", "The moments on plutonium are the spins alone, without the orbital moment, which opposes the spin and is usually as large or larger. The real moments on plutonium, and their order, may be quite different, or they may vanish."], "caution": "Some of these results are doubtful; see the notes after them.", "structure": {"cell": {"a": 6.882, "b": 7.762, "c": 6.31, "beta": 108.96}, "sites": [["Rb", "2e", 0, 0.1167, 0.25], ["Rb", "2e", 0, 0.6365, 0.25], ["Rb", "2f", 0.5, 0.3879, 0.25], ["Pu", "2f", 0.5, 0.8922, 0.25], ["O", "4g", 0.3006, 0.2954, 0.5764], ["O", "4g", 0.3274, 0.0841, 0.0126]], "relaxed_in": "r²SCAN+U (U = 1 eV on Pu)", "starting_structure": "a calculated one from the Alexandria database"}, "values": {"magnetic_order": "ferromagnetic", "kind_of_order_is_decided_in_this_method": false, "net_moment_μB_per_formula_unit": 3.0, "magnetisation_T": 0.22, "site_moments_μB": {"Pu": 2.79, "O1": -0.08, "O2": -0.08}, "with_spin_orbit": {"sizes_of_spin_moments_μB": {"Pu": 2.59}, "net_spin_moment_μB_per_formula_unit": 2.84}, "without_it_on_the_same_k_points": {"sizes_of_spin_moments_μB": {"Pu": 2.79}, "net_spin_moment_μB_per_formula_unit": 3.0}, "list_of_orders": [{"order": "spins opposed in none of the Pu–Pu pairs at 3.57 Å, none at 6.78 Å and all at 6.86 Å", "energy_meV_per_magnetic_atom": 0.0}, {"order": "parallel spins", "energy_meV_per_magnetic_atom": 0}, {"order": "spins opposed in none of the Pu–Pu pairs at 3.57 Å, all at 6.78 Å and none at 6.86 Å", "energy_meV_per_magnetic_atom": 0.0}, {"order": "spins opposed in none of the Pu–Pu pairs at 3.57 Å, all at 6.78 Å and all at 6.86 Å", "energy_meV_per_magnetic_atom": 0.1}, {"order": "spins opposed in all of the Pu–Pu pairs at 3.57 Å, none at 6.78 Å and all at 6.86 Å", "energy_meV_per_magnetic_atom": 9.1}]}, "ground_state": {"method": "r²SCAN+U", "program": "dft", "energy_above_hull_meV_per_atom": 0}, "notes_on_the_results": {"notes": ["By their coarse meshes of k-points, the list's energies can be several meV off.", "The magnetic order is undecided, since the lowest states are too close to rank with confidence. One of them has opposed spins and no net moment, and the values are for another.", "This is the lowest state found from 12 collinear starts. The list's distances and energies, per Pu, are from rougher runs with fewer k-points, on the structure relaxed from parallel spins. With the full k-points, and relaxed only where that promised a gain, the best other state lies within 0.1 meV per Pu of it. In the rougher runs, an opposed order at +3.0 meV per Pu has a gap in r²SCAN+U that is 0.10 eV wider than parallel spins'. The list leaves out further states, from +3.0 up.", "An order of the f orbitals shifts atoms by up to 0.01 Å, which is averaged out in the structure that is given.", "The electrons with a U may settle in several states, and this is the lowest that a search found in this cell. The orbitals with a U have less symmetry than the starting structure, and the atoms were free to follow. A run that starts from free atoms' orbitals, with high parallel spins, ends instead in another insulating state. That lies 6 meV per atom above the lowest state that a search of the orbitals finds, with both on a starting guess that a learned potential had relaxed and DFT hadn't."]}}